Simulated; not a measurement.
{"formula": "CaNbF7", "space_group": "P2_1/m", "property": "surface energy and band edges", "of": {"face": "(1 1 -1)", "termination": "F, with 3 F at 0.57 Å beneath it as cut"}, "method": {"name": "r²SCAN on a slab, with HSE06 for the band edges that are marked so", "program": "dft", "known_error": "In our tests on ten faces, ionisation energies were on average 0.4 eV off in HSE06 and 0.8 in r²SCAN, and up to 1.1 and 1.7 too low (MgO), and seven faces' affinities 0.3 and 0.4 eV off on average, and up to 0.9 and 1.2; the surface energy is untested."}, "notes": ["The band edges are the crystal's own, and leave out the face's states in the gap.", "The cut isn't flat, but goes round some atoms.", "The cut breaks 12.8 Ca–F (2.41 to 2.56 Å) bonds per nm², for the two new faces together.", "The slab is bare and stoichiometric. A learned potential (PET-OMat) chose its cut and starting positions, from which r²SCAN relaxed it, with its middle held. A reconstruction may have been missed.", "The remaining notes are on the crystal's structure and ground state.", "The gap of a halide in r²SCAN is typically 25 to 35% too narrow, by our tests."], "structure": {"cell": {"a": 4.757, "b": 7.016, "c": 6.522, "beta": 94.76}, "sites": [["Ca", "2e", 0.0265, 0.25, 0.3246], ["Nb", "2e", 0.4765, 0.25, 0.7818], ["F", "2e", 0.1747, 0.25, 0.9569], ["F", "2e", 0.5998, 0.25, 0.4988], ["F", "2e", 0.6704, 0.25, 0.0606], ["F", "4f", 0.1923, 0.0744, 0.6323], ["F", "4f", 0.3131, 0.5181, 0.2162]], "relaxed_in": "r²SCAN", "starting_structure": "a guess, made by putting other elements into another crystal's structure, and relaxing or resizing it with learned potentials", "slab": {"atoms": 108, "thickness_A": 20.8, "surface_cell": {"a": 7.75, "b": 8.48, "gamma": 107.8}}}, "values": {"surface_energy_J_per_m2": 0.25, "ionisation_energy_eV": 9.92, "electron_affinity_eV": 4.69, "ionisation_energy_hse06_eV": 11.11, "electron_affinity_hse06_eV": 4.35, "gap_at_face_eV": 4.97, "filled_surface_states_above_valence_top_eV": 0.26, "tensile_surface_stress_averaged_over_directions_N_per_m": 1.1, "outer_atoms_move_out_from_slab_middle_A": {"F": 0.18}}, "ground_state": {"method": "r²SCAN", "program": "dft", "energy_above_hull_meV_per_atom": 0, "magnetic_order": "none"}, "run_times": {"this_property": ["The learned potential PET-OMat, first guess at the structure, which DFT may not use (18 atoms): 11 s on 4 vCPUs (AMD EPYC).", "The learned potential PET-OMat, screening and relaxations of candidate slabs, 3 runs (at most 128 atoms): from 1.7 min (1 face) to 18 min (16 faces) on 16 vCPUs, summing to 21 min.", "r²SCAN relaxation in a fixed cell, 5 runs (cell with vacuum): from 15 s (36 atoms, 12 k-points, 7 steps) to 57 s (108 atoms, 6 k-points, 7 steps) on 16 vCPUs, summing to 2.6 min.", "r²SCAN single point, 6 runs (cell with vacuum): from 6 s (36 atoms, 15 k-points) to 40 s (108 atoms, 9 k-points) on 16 vCPUs, summing to 2.2 min.", "r²SCAN single point, 4 runs: from 14 s (18 atoms, 60 k-points) to 33 s (36 atoms, 6 k-points, cell with vacuum) on 4 vCPUs (Intel Xeon), summing to 1.7 min.", "r²SCAN single point with band energies, 2 runs (cell with vacuum): 46 s (54 atoms, 20 k-points, bands at 29 k-points) and 1.7 min (108 atoms, 9 k-points, bands at 20 k-points) on 16 vCPUs (AMD EPYC).", "r²SCAN single point with band energies, 2 runs (18 atoms, bands at 1 k-point): 10 s (24 k-points) and 12 s (45 k-points) on 4 vCPUs (Intel Xeon).", "HSE06 single point with band energies (18 atoms, 24 k-points, bands at 3 k-points): 15 s on 16 vCPUs (AMD EPYC).", "HSE06 single point, 2 runs (cell with vacuum): 24 s (36 atoms, 6 k-points) and 52 s (72 atoms, 4 k-points) on 16 vCPUs (AMD EPYC).", "Together these used 8.2 vCPU-hours.", "These runs were for 3 cuts of its faces together."]}}